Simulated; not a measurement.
{"material": "amorphous SiO₂/largely crystalline HfO₂ with an oxide layer of 75% Dy and 25% B", "family": "dipole layers between amorphous silica and largely crystalline hafnia", "design": {"dopant": "Dy", "codopant": "B", "share": 25}, "added_cations_1e14_per_cm2": {"B": 1.81, "Dy": 5.44}, "method": "Learned potentials made this structure. NEP89 quenched the two films, and PET-MAD relaxed them, and then, with every mass set to 25 u, melted the middle of the stack at 5000 K, held it at 3200 K for 4.5 ps, cooled it to 1400 K in 9 ps and then to 100 K, and relaxed it. r²SCAN in our DFT code at 500 eV (PAW, Γ point, dipole correction) then relaxed it for up to 12 steps, towards 0.12 eV/Å. Atoms tagged 0 stayed where the potentials put them, and those tagged 2 moved as one body. The undoped stacks' and crystalline oxides' values were calculated beforehand in our DFT code, with the same PAW files. A threshold shift is the vacuum step of a blank, which is the same stack with a layer of HfO₂, less this stack's. The learned potential is poor for open 4f shells, so it melted Y in place of Dy, and only the DFT relaxation tells the two apart. There Dy is trivalent, with its 4f electrons held in the core, so their levels are left out of the gap.", "check_against_measurements": "This method missed its check: for six elements, differences between mean shifts were 0.32 V off, where 0.25 was allowed and predicting no change gives 0.44. That supports a large change's direction, and not its size. The other quantities are unchecked. No measured shift was compared for B. Measured with Dy alone, in other stacks: about −0.25 V from a 1 nm cap, of which an unknown share reached the interface (Van Elshocht et al., Journal of Vacuum Science and Technology B 27, 209, 2009).", "limits": "There is no silicon channel, gate metal or fixed charge, and the layer was put at the interface by hand. The potentials have no explicit long-range electrostatics. PET-MAD's energies favour large dipoles more than r²SCAN's do, so it probably exaggerates differences between layers. The slab's free faces can set its gap. The melt's height is fixed by an assumed volume for each oxide, which the added thickness mostly repeats.", "note": "This is one small glass. Its step scatters from glass to glass by 0.6 to 1.2 V, depending on the layer, so only the mean of many is a prediction. A state's shares are as our DFT code divides it among the atoms, and another division would give other shares.", "caution": "Some of these results are doubtful; see the notes after them.", "zero_of_the_shifts": "The blank only adds HfO₂ to HfO₂, which should shift nothing, yet its vacuum step lies 0.26 ± 0.05 V from that of the stack with no layer, for an unknown cause. So the zero of these shifts is unsure by about that much, and those from the blank were mostly more negative than the measured ones. This layer's mean shift is negative from the blank and positive from the stack with no layer, so the calculation doesn't show which way it moves a threshold.", "threshold_shift_of_all_cells_V": {"mean": -0.259, "standard_error": 0.069, "cells": 128, "mean_from_the_stack_with_no_layer": 0.006}, "r2SCAN": {"vacuum_step_hafnia_less_silica_eV": -0.305, "slab_gap_eV": 4.209, "highest_filled_state_shares": {"O": 0.95, "Si": 0.0, "Hf": 0.05, "B": 0.0, "Dy": 0.0}, "lowest_empty_state_shares": {"O": 0.46, "Si": 0.01, "Hf": 0.51, "B": 0.0, "Dy": 0.02}, "threshold_shift_V": -1.06, "largest_force_left_eV_per_angstrom": 0.101, "dopants": {"B": {"effective_coordination_number": 2.96, "oxygen_bond_angstrom": 1.377, "share_of_its_oxygens_on_Si": 0.17, "share_of_its_oxygens_on_Hf": 0.67}, "Dy": {"effective_coordination_number": 5.37, "oxygen_bond_angstrom": 2.277, "share_of_its_oxygens_on_Si": 0.46, "share_of_its_oxygens_on_Hf": 0.54}}, "Si_O_Si_bridges": 43, "oxygens_on_one_Si": 11, "O_O_bonds": 0}, "structure_from_the_learned_potentials": {"cell_angstrom": [10.5, 10.5, 29.0], "elements": "O O O O O Si Si O Si Si Si Si O O O O O O Si O O O Si O Si Si O Si Si O O O O O O Si O O O O Si O O O O Si Si Si O O O Si Si Si O O O O O O O Si O O O Si O O Si Si O O Hf O O O Hf Hf O O O O Hf O O Hf O O Hf O Hf O O O Hf O O O O O Hf Hf O O O O O O O Hf O O O O O O O Hf Hf Hf Hf O O O O O Hf O O Hf Hf O O Hf Hf O O Hf Hf O Hf Hf O O O O B O Dy O O O O O Dy O Dy Dy Dy O O O B Dy", "tags": "00011101110100101100001110110011101000110001010010101100001001111000111112211211212111211122221112222112222221121112112221112222221211211211122111111111111111111111", "positions_angstrom": [[0.65, 7.372, 8.69], [7.923, 1.244, 8.919], [8.606, 9.774, 5.906], [2.797, 8.623, 13.762], [2.449, 9.978, 11.557], [7.519, 7.013, 10.056], [7.054, 9.508, 6.349], [6.25, 7.952, 10.442], [7.99, 2.872, 9.298], [5.785, 8.13, 12.007], [3.577, 5.791, 7.281], [3.39, 9.847, 12.879], [9.646, 9.429, 8.214], [1.666, 3.479, 5.354], [8.91, 7.933, 10.234], [0.365, 2.667, 7.452], [9.844, 5.299, 12.188], [1.338, 3.349, 12.839], [6.63, 6.561, 7.084], [2.725, 1.775, 6.976], [2.504, 6.864, 6.682], [7.392, 6.573, 8.529], [2.189, 8.327, 15.241], [0.247, 1.416, 11.16], [6.895, 2.708, 13.636], [6.426, 0.661, 8.656], [5.589, 0.622, 10.057], [8.582, 4.564, 11.601], [10.016, 9.482, 6.646], [9.395, 3.806, 5.581], [9.018, 3.532, 10.37], [7.578, 5.702, 10.971], [4.872, 9.414, 12.323], [0.58, 0.2, 6.463], [7.659, 0.946, 11.573], [1.262, 1.297, 7.465], [8.175, 3.65, 7.894], [7.003, 2.709, 5.655], [6.571, 2.991, 10.14], [3.904, 4.526, 11.162], [0.353, 3.848, 6.305], [1.536, 0.612, 8.894], [5.041, 6.431, 7.373], [2.553, 1.85, 11.043], [3.737, 4.37, 6.535], [3.722, 5.783, 12.282], [5.783, 1.675, 5.964], [3.136, 2.977, 5.97], [5.674, 2.189, 12.528], [4.432, 2.27, 5.237], [8.23, 8.958, 16.387], [7.929, 3.869, 6.308], [2.582, 5.056, 10.249], [1.528, 0.43, 10.569], [6.676, 9.743, 7.922], [6.801, 7.912, 6.179], [5.627, 1.62, 7.599], [6.175, 0.134, 5.522], [2.383, 6.296, 11.387], [0.434, 5.36, 6.922], [0.163, 8.031, 6.229], [10.226, 8.508, 9.391], [0.326, 9.503, 10.517], [4.947, 6.796, 12.4], [3.474, 0.619, 13.893], [0.928, 6.899, 7.135], [2.892, 5.455, 8.712], [7.207, 5.324, 6.197], [6.32, 1.669, 11.096], [1.221, 2.772, 11.343], [1.34, 4.017, 10.266], [5.993, 8.54, 15.386], [10.107, 9.4, 17.004], [1.543, 0.201, 21.75], [10.288, 8.306, 23.76], [1.986, 6.74, 15.235], [6.652, 4.806, 16.161], [3.291, 1.617, 22.233], [3.139, 2.883, 15.45], [9.298, 0.627, 17.862], [6.792, 0.248, 23.705], [0.826, 9.164, 15.497], [10.289, 6.866, 22.237], [9.538, 6.705, 14.904], [3.438, 9.839, 19.402], [6.32, 8.811, 17.237], [5.039, 7.98, 21.946], [8.503, 3.984, 16.396], [9.701, 5.672, 16.652], [4.979, 5.203, 17.241], [5.04, 9.454, 23.335], [8.551, 5.452, 21.751], [3.29, 0.248, 23.706], [8.537, 7.978, 21.949], [4.879, 0.803, 19.466], [7.735, 6.138, 17.645], [4.831, 3.911, 19.553], [6.786, 8.306, 23.763], [5.04, 2.732, 21.943], [6.791, 5.497, 23.705], [5.04, 4.203, 23.334], [1.607, 0.519, 19.479], [7.266, 8.291, 12.686], [10.293, 5.497, 23.71], [3.29, 5.499, 23.708], [3.291, 8.308, 23.761], [8.551, 0.2, 21.751], [1.542, 5.451, 21.751], [10.292, 0.246, 23.708], [1.351, 5.382, 19.459], [10.367, 6.699, 20.137], [8.54, 2.729, 21.948], [3.278, 6.658, 20.022], [7.944, 8.992, 19.095], [3.18, 1.676, 20.171], [1.539, 7.979, 21.95], [5.996, 3.415, 14.771], [2.925, 8.162, 18.392], [3.288, 6.868, 22.235], [6.788, 6.868, 22.237], [1.54, 9.453, 23.336], [1.603, 1.278, 17.603], [2.688, 3.979, 18.513], [1.943, 6.448, 17.883], [5.045, 0.205, 21.75], [10.292, 3.056, 23.758], [8.54, 9.452, 23.335], [6.788, 3.058, 23.759], [1.543, 2.729, 21.946], [1.542, 4.202, 23.335], [8.508, 0.358, 19.645], [3.292, 3.057, 23.76], [6.775, 6.613, 20.115], [8.583, 7.068, 19.256], [6.789, 1.619, 22.235], [10.301, 1.274, 20.128], [4.948, 7.679, 18.24], [8.543, 4.203, 23.335], [5.084, 5.868, 19.374], [9.889, 7.466, 17.665], [7.809, 7.917, 14.647], [10.291, 1.616, 22.234], [5.041, 5.453, 21.749], [5.446, 0.007, 17.663], [10.414, 4.559, 18.375], [9.807, 1.06, 15.383], [3.91, 3.354, 18.726], [3.137, 8.906, 16.478], [10.286, 2.543, 16.881], [8.873, 9.922, 13.938], [0.634, 4.439, 15.747], [1.053, 9.264, 18.602], [6.81, 1.312, 20.003], [3.306, 5.097, 13.674], [2.887, 4.926, 16.289], [7.738, 1.506, 14.283], [3.504, 2.788, 13.321], [8.891, 9.853, 11.821], [0.756, 5.444, 13.733], [6.921, 6.147, 14.857], [4.326, 2.219, 18.023], [7.803, 3.719, 12.765], [8.829, 0.676, 14.554], [3.427, 0.978, 16.33]]}, "structure_after_r2SCAN": {"cell_angstrom": [10.5, 10.5, 29.0], "elements": "O O O O O Si Si O Si Si Si Si O O O O O O Si O O O Si O Si Si O Si Si O O O O O O Si O O O O Si O O O O Si Si Si O O O Si Si Si O O O O O O O Si O O O Si O O Si Si O O Hf O O O Hf Hf O O O O Hf O O Hf O O Hf O Hf O O O Hf O O O O O Hf Hf O O O O O O O Hf O O O O O O O Hf Hf Hf Hf O O O O O Hf O O Hf Hf O O Hf Hf O O Hf Hf O Hf Hf O O O O B O Dy O O O O O Dy O Dy Dy Dy O O O B Dy", "tags": "00011101110100101100001110110011101000110001010010101100001001111000111112211211212111211122221112222112222221121112112221112222221211211211122111111111111111111111", "positions_angstrom": [[0.65, 7.372, 8.69], [7.923, 1.244, 8.919], [8.606, 9.774, 5.906], [2.814, 8.626, 13.616], [2.527, 9.965, 11.429], [7.516, 7.02, 10.05], [7.054, 9.508, 6.349], [6.241, 7.973, 10.371], [7.981, 2.875, 9.293], [5.805, 8.151, 11.939], [3.577, 5.791, 7.281], [3.429, 9.856, 12.777], [9.646, 9.429, 8.214], [1.666, 3.479, 5.354], [8.91, 7.931, 10.218], [0.365, 2.667, 7.452], [9.842, 5.348, 12.087], [1.33, 3.384, 12.777], [6.63, 6.561, 7.084], [2.725, 1.775, 6.976], [2.504, 6.864, 6.682], [7.392, 6.573, 8.529], [2.206, 8.355, 15.097], [0.237, 1.402, 11.133], [6.904, 2.715, 13.609], [6.426, 0.661, 8.656], [5.587, 0.637, 10.052], [8.571, 4.584, 11.574], [10.016, 9.482, 6.646], [9.395, 3.806, 5.581], [9.012, 3.534, 10.356], [7.538, 5.704, 10.959], [4.926, 9.448, 12.258], [0.58, 0.2, 6.463], [7.672, 1.017, 11.545], [1.262, 1.297, 7.465], [8.175, 3.65, 7.894], [7.003, 2.709, 5.655], [6.552, 3.01, 10.101], [3.923, 4.522, 11.114], [0.353, 3.848, 6.305], [1.536, 0.612, 8.894], [5.041, 6.431, 7.373], [2.539, 1.85, 11.031], [3.737, 4.37, 6.535], [3.755, 5.776, 12.24], [5.783, 1.675, 5.964], [3.136, 2.977, 5.97], [5.672, 2.219, 12.499], [4.432, 2.27, 5.237], [8.286, 8.969, 16.233], [7.929, 3.869, 6.308], [2.578, 5.032, 10.237], [1.538, 0.428, 10.548], [6.676, 9.743, 7.922], [6.801, 7.912, 6.179], [5.627, 1.62, 7.599], [6.175, 0.134, 5.522], [2.364, 6.249, 11.396], [0.434, 5.36, 6.922], [0.163, 8.031, 6.229], [10.228, 8.503, 9.39], [0.346, 9.493, 10.505], [4.952, 6.823, 12.318], [3.487, 0.626, 13.781], [0.928, 6.899, 7.135], [2.892, 5.455, 8.712], [7.207, 5.324, 6.197], [6.316, 1.698, 11.077], [1.2, 2.766, 11.307], [1.342, 3.991, 10.209], [6.041, 8.535, 15.254], [10.156, 9.428, 16.872], [1.606, 0.278, 21.543], [10.351, 8.383, 23.553], [2.02, 6.769, 15.088], [6.736, 4.843, 16.068], [3.354, 1.694, 22.027], [3.116, 2.884, 15.327], [9.344, 0.681, 17.649], [6.855, 0.324, 23.498], [0.836, 9.18, 15.335], [10.352, 6.943, 22.03], [9.605, 6.705, 14.754], [3.497, 9.908, 19.194], [6.38, 8.849, 17.094], [5.102, 8.057, 21.74], [8.592, 4.012, 16.252], [9.79, 5.691, 16.519], [5.039, 5.266, 17.095], [5.103, 9.53, 23.128], [8.614, 5.529, 21.544], [3.353, 0.325, 23.5], [8.6, 8.055, 21.742], [4.947, 0.878, 19.274], [7.809, 6.155, 17.492], [4.896, 3.959, 19.361], [6.849, 8.383, 23.556], [5.103, 2.808, 21.736], [6.854, 5.573, 23.499], [5.103, 4.28, 23.127], [1.669, 0.563, 19.313], [7.297, 8.307, 12.584], [10.356, 5.574, 23.503], [3.353, 5.575, 23.501], [3.354, 8.385, 23.554], [8.614, 0.277, 21.544], [1.605, 5.527, 21.544], [10.355, 0.323, 23.501], [1.424, 5.429, 19.284], [10.451, 6.758, 19.943], [8.604, 2.806, 21.741], [3.318, 6.718, 19.832], [8.054, 9.054, 18.925], [3.235, 1.745, 19.964], [1.602, 8.056, 21.743], [6.015, 3.427, 14.739], [2.972, 8.209, 18.228], [3.352, 6.945, 22.029], [6.851, 6.944, 22.03], [1.604, 9.53, 23.129], [1.664, 1.283, 17.431], [2.761, 4.037, 18.312], [1.982, 6.497, 17.696], [5.108, 0.281, 21.543], [10.355, 3.133, 23.551], [8.604, 9.529, 23.129], [6.852, 3.134, 23.552], [1.606, 2.806, 21.74], [1.606, 4.279, 23.128], [8.564, 0.44, 19.443], [3.356, 3.134, 23.553], [6.827, 6.7, 19.916], [8.654, 7.111, 19.106], [6.852, 1.696, 22.028], [10.359, 1.346, 19.916], [4.993, 7.736, 18.083], [8.607, 4.279, 23.128], [5.136, 5.923, 19.214], [9.937, 7.495, 17.505], [7.86, 7.91, 14.53], [10.355, 1.692, 22.027], [5.104, 5.53, 21.542], [5.513, 0.05, 17.482], [10.495, 4.571, 18.22], [9.9, 1.165, 15.16], [3.976, 3.407, 18.531], [3.16, 8.948, 16.311], [10.395, 2.584, 16.714], [8.908, 9.961, 13.832], [0.71, 4.472, 15.593], [1.099, 9.296, 18.451], [6.875, 1.393, 19.796], [3.386, 5.084, 13.634], [2.971, 4.968, 16.118], [7.714, 1.49, 14.25], [3.497, 2.791, 13.24], [8.9, 9.905, 11.74], [0.789, 5.496, 13.616], [6.978, 6.141, 14.716], [4.387, 2.27, 17.827], [7.825, 3.722, 12.739], [8.871, 0.725, 14.436], [3.484, 0.983, 16.201]]}, "notes_on_the_results": {"known_limit": "Where our DFT code holds a lanthanide's 4f shell in the core, it uses pslibrary's PAW files with an added f projector. That projector was set by agreement with VASP, so a repeat in VASP isn't wholly independent. "}, "run_times": ["melt and quench of 2 cells with the learned potential PET-MAD, 64 runs (164 atoms): 3,274 to 5,510 s each on 4 vCPUs (AMD EPYC).", "r²SCAN relaxation in our DFT code, 128 runs (164 atoms): 138 to 979 s each on 16 vCPUs (AMD EPYC, Intel Xeon).", "HSE06 single point in our DFT code, 4 runs (164 atoms): 504 to 807 s each on 16 vCPUs (AMD EPYC)."]}